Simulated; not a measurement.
{"formula": "Ca2ZrSi4O12", "space_group": "P2_1/m", "property": "Seebeck coefficient against doping and temperature", "of": {"carriers": "electrons"}, "method": {"name": "Boltzmann equation at a constant relaxation time, on HSE06's bands with spin–orbit coupling, as our own script fitted them to its levels and r²SCAN's", "program": "The DFT code and BoltzTraP2 26.3.1", "known_error": "In our only tests with gaps over 1 eV in r²SCAN, on three oxides and TiCoSb, whose gaps reach 2.2 eV, it fell short of all 14 measured coefficients, typically by a third. Our checks add no k-points between the lines that a note describes, so a value can occasionally be off by several times what they show, above all where many bands cross near an edge, as in a supercell."}, "notes": ["Each mass is that of one parabolic band with as many electrons and the same conductivity or Seebeck coefficient.", "The values without an axis are for grains of all orientations side by side. In so low a symmetry the axes are the conductivity's principal ones, which are found anew at each doping and temperature.", "While one sign of carrier conducts, the coefficient depends on how the relaxation time changes with energy, and not on its length. The second set of values has scattering in proportion to the density of states, which in doped crystals missed measurements by more, nearly always falling short, and sometimes had the wrong sign.", "The highest power factor is sought among the dopings of 10¹⁷ to 10²¹ per cm³ that give the coefficient the carriers' own sign, and leave the Fermi level within 0.5 eV of the gap.", "Doping only moves the Fermi level in the static crystal's bands, which is crude at 10²¹ per cm³. Phonon drag and polarons are left out, and whether the crystal can be so doped or so heated isn't calculated.", "The remaining notes are on the crystal's structure and ground state.", "The gap in r²SCAN is typically 20 to 30% too narrow, by our tests."], "structure": {"cell": {"a": 5.329, "b": 13.697, "c": 7.416, "beta": 109.05}, "sites": [["Ca", "2a", 0, 0, 0], ["Ca", "2e", 0.1673, 0.25, 0.3132], ["Zr", "2c", 0, 0, 0.5], ["Si", "4f", 0.4315, 0.6401, 0.8846], ["Si", "4f", 0.4338, 0.6381, 0.3199], ["O", "2e", 0.6301, 0.25, 0.6309], ["O", "2e", 0.6943, 0.25, 0.1917], ["O", "4f", 0.209, 0.5667, 0.3437], ["O", "4f", 0.2147, 0.5636, 0.7586], ["O", "4f", 0.2655, 0.1193, 0.5448], ["O", "4f", 0.2744, 0.1327, 0.1201], ["O", "4f", 0.402, 0.6266, 0.0952]], "relaxed_in": "r²SCAN", "starting_structure": "a calculated one from the Materials Project"}, "values": {"net_doping_per_cm3": [1e+18, 1e+19, 1e+20, 1e+21], "seebeck_coefficient_microvolt_per_K": {"300 K": [-430, -237, -88, -40], "600 K": [-601, -404, -221, -90], "900 K": [-706, -508, -314, -144]}, "seebeck_coefficient_with_scattering_by_density_of_states_microvolt_per_K": {"300 K": [-384, -192, -21, 136], "600 K": [-532, -334, -144, 33], "900 K": [-626, -428, -231, -42]}, "seebeck_coefficient_by_axis_microvolt_per_K": {"best conducting": {"300 K": [-430, -237, -87, null], "600 K": [-599, -402, -218, null], "900 K": [-704, -506, null, null]}, "second": {"300 K": [-427, -232, -72, -27], "600 K": [-621, -425, -243, -84], "900 K": [null, null, null, -143]}, "third": {"300 K": [-433, -242, -106, 6], "600 K": [-583, -386, -200, -66], "900 K": [-690, -492, -298, -133]}}, "conductivity_over_relaxation_time_1e18_per_ohm_m_s": {"300 K": [0.041, 0.39, 2.5, 5.3], "600 K": [0.011, 0.1, 0.86, 3.7], "900 K": [0.0041, 0.04, 0.38, 2.5]}, "conductivity_over_relaxation_time_by_axis_1e18_per_ohm_m_s": {"best conducting": {"300 K": [0.047, 0.45, 2.9, null], "600 K": [0.012, 0.12, 0.98, null], "900 K": [0.0046, 0.045, 0.42, null]}, "second": {"300 K": [0.04, 0.38, 2.3, 5.8], "600 K": [0.01, 0.1, 0.86, 4.0], "900 K": [null, null, null, 2.7]}, "third": {"300 K": [0.036, 0.34, 2.2, 3.2], "600 K": [0.0095, 0.093, 0.75, 2.6], "900 K": [0.0033, 0.033, 0.31, 1.8]}}, "fermi_level_above_the_conduction_band_bottom_eV": {"300 K": [-0.07, 0.0, 0.09, 0.17], "600 K": [-0.25, -0.13, -0.01, 0.13], "900 K": [-0.48, -0.3, -0.12, 0.06]}, "conductivity_mass_in_electron_masses": {"300 K": [0.69, 0.72, 1.1, 5.4], "600 K": [2.7, 2.7, 3.3, 7.7], "900 K": [6.9, 7.0, 7.5, 11]}, "seebeck_mass_in_electron_masses": {"300 K": [0.61, 0.61, 0.67, null], "600 K": [1.2, 1.2, 1.2, 1.6], "900 K": [1.7, 1.7, 1.8, 1.9]}, "highest_power_factor_over_relaxation_time_1e10_W_per_m_K2_s": {"300 K": 2.5, "600 K": 4.5, "900 K": 5.5}, "doping_at_that_power_factor_per_cm3": {"300 K": 3e+19, "600 K": 2e+20, "900 K": 5e+20}, "seebeck_coefficient_at_that_power_factor_microvolt_per_K": {"300 K": -164, "600 K": -177, "900 K": -185}, "gap_of_these_bands_eV": 6.74}, "ground_state": {"method": "r²SCAN", "program": "dft", "energy_above_hull_meV_per_atom": 12, "magnetic_order": "none"}, "notes_on_the_results": {"notes": ["The bands are r²SCAN's, corrected by a fit to HSE06's own levels at 36 k-points. Near the edges the fit misses a point that is left out of it by about 3 meV, on average.", "The bands have a gap of 6.74 eV, against a gap of 5.61 eV in r²SCAN with spin–orbit coupling.", "The sums count the calculated bands' states within 1.2 eV of the band edges, with BoltzTraP2's limit on the Fermi function's argument (fd._FD_XMAX) set to 60. For the second set, our script finds the mean squared velocity at each energy in bins of 0.005 meV, on up to eight randomly shifted k-meshes.", "BoltzTraP2 interpolated the bands from 405 k-points that symmetry leaves distinct, and misses further points near the edges by about 2 meV. The crystal's lattice planes lie up to 13.7 Å apart, so each k-point near a band edge was put on a line of 16 across the zone, at right angles to those planes. As a check, the sums were repeated with lines of half as many, and with a Fourier series that is smoother from one line to the next, each time with other random shifts. That changes the given tables of Seebeck coefficients and conductivities by 5% or less, with a coefficient's size taken as at least 86 μV/K and at most 500. Any that it changes by over 5%, or doesn't give, is null, as is an axis's coefficient wherever its conductivity is. So is any mass or power factor that rests on one, or itself changes by over 10%, or whose best doping isn't settled."]}, "run_times": {"this_property": ["r²SCAN+SOC single point with band energies, 6 runs (38 atoms, 20 k-points): from 26 s (bands at 5 k-points) to 78 s (bands at 44 k-points) on 16 vCPUs (AMD EPYC), summing to 5.0 min.", "Gaussian-process model of a hybrid's correction to the bands, 3 runs: 2 s each on 4 vCPUs (AMD EPYC), summing to 6 s.", "HSE06+SOC single point with band energies, 5 runs (38 atoms, 10 k-points, bands at 6 k-points, light settings): 1.9 to 2.3 min each on 32 vCPUs (AMD EPYC), summing to 10 min.", "r²SCAN+SOC single point with band energies, 6 runs (38 atoms, 20 k-points): from 98 s (bands at 54 k-points) to 12 min (bands at 55 k-points) on 16 vCPUs (Intel Xeon), summing to 26 min.", "BoltzTraP2, band interpolation and Boltzmann transport, 3 runs (38 atoms, 27 bands): from 18 s (223 irreducible k-points) to 35 s (405 irreducible k-points) on 4 vCPUs (AMD EPYC), summing to 84 s.", "Together these used 14 vCPU-hours."]}}